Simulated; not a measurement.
{"formula": "MgCdSi2As4", "space_group": "I-4", "property": "point defect", "of": {"defect": "Al on Si's site", "site": ["Si", "2b", 0, 0, 0.5]}, "method": {"name": "HSE06 supercell at one k-point, with the atoms held where r²SCAN left them after a search in PBEsol, and corrected for its size", "program": "VASP 6.6.1, with our DFT code for the band gap and the permittivities, and pydefect 0.10.1 for the correction"}, "notes": ["Only the nearest neighbours are listed, so longer bonds may be left out.", "The remaining notes are on the crystal's structure and ground state.", "The gap in r²SCAN is typically 20 to 30% too narrow, by our tests."], "caution": "Some of these results are doubtful; see the notes after them.", "values": {"host_band_gap_eV": 1.88, "stable_charges": [0, -1], "transition_levels": [{"charges": "0/-1", "above_valence_band_eV": null, "below_conduction_band_eV": null}]}, "structure": {"cell": {"a": 5.913, "c": 10.823}, "sites": [["Mg", "2a", 0, 0, 0], ["Cd", "2c", 0, 0.5, 0.25], ["Si", "2b", 0, 0, 0.5], ["Si", "2d", 0, 0.5, 0.75], ["As", "8g", 0.2114, 0.2535, 0.6229]], "relaxed_in": "r²SCAN", "starting_structure": "a calculated one from the Open Quantum Materials Database"}, "ground_state": {"method": "r²SCAN", "program": "our DFT code", "energy_above_hull_meV_per_atom": 0, "magnetic_order": "none"}, "notes_on_the_results": {"notes": ["Charges from +1 to −1 were calculated, in a supercell of 48 atoms whose images lie 10.8 Å apart. There, at one mean-value k-point, away from Γ, VASP relaxed ten defect structures with PBEsol, and then, with r²SCAN, the best at each charge that the defect held. A relaxation stops, often at its first step in the second functional, once it is predicted to gain under 4 meV more in the first or 8 meV in the second, and that gain is counted. One that runs out of steps may have up to 50 meV left. The size correction (after Kumagai and Oba) uses a static permittivity of 12.0 to 12.3 by axis. Of two sites it is on the one that is lowest at a charge of −1, by 0.00 eV in PBEsol. Its other charges were started only there, and on another site its levels may differ.", "VASP then ran HSE06 on three of the defect's structures and on the perfect cell, with the atoms held. Those are the states that were stable in r²SCAN or might become so, and the hybrid hasn't tested any other charge. The valence-band top is the perfect cell's highest level, moved by r²SCAN's step from its k-point to the true top, and the gap of 1.9 eV is HSE06's by our DFT code.", "A carrier is widely spread in the hybrid. In so small a cell its exchange with itself and the size correction then make its level too deep, so that isn't settled. In our tests such acceptors came out 0.15 to 0.35 eV deeper than measured.", "As the Fermi level rises through the gap, the defect's charge goes from 0 to −1. (0/−1) isn't settled, and came out 0.13 eV above the valence-band top and 1.75 eV below the conduction-band bottom. No positive state was found to be stable in the gap (though the crossing (+1/0) lies only 0.34 eV inside the valence band).", "Counting from the valence-band top, the study from r²SCAN's energies, in the same gap, has (0/−1) shallow, about 0.033 eV from the valence-band top by a hydrogen-like model.", "At a charge of −1, it has 4 As at 2.43 Å, where Si had 4 As at 2.36 Å. At a charge of 0, with one unpaired electron and 54% of the atoms' spin on five As, it has 4 As at 2.42 to 2.46 Å, where Si had 4 As at 2.36 Å.", "At a charge of 0 a carrier has a wide orbital, which in so small a cell gains up to 0.12 eV too much by exchange with itself, so it may be bound that much less."], "on_the_method": {"known_error": "Only two deep acceptors' levels were checked, which were 0.06 and 0.13 eV deeper than measured."}}, "run_times": {"this_property": ["Our DFT code, r²SCAN single point (8 atoms, 4×4×4 k-mesh): 8 s on 4 vCPUs (Intel Xeon 6975P-C).", "Our DFT code, HSE06 single point with band energies (8 atoms, 4×4×4 k-mesh, bands at 4 k-points): 51 s on 16 vCPUs (Intel Xeon).", "Our DFT code, r²SCAN single point with band energies (8 atoms, 5×5×5 k-mesh, bands at 4 k-points): 10 s on 4 vCPUs (Intel Xeon Platinum 8259CL).", "Our DFT code, r²SCAN DFPT Γ-point phonons, permittivity and Born charges with their ground state (8 atoms, 75 k-points, 7×7×7 k-mesh for the density and further k-points of its own for the field's response): 2.8 min on 4 vCPUs (Intel Xeon 6975P-C).", "pydefect, finite-size charge corrections, 12 runs: 2 to 3 s each on 4 vCPUs (AMD EPYC), summing to 30 s.", "Its runs, timed or not, include those on the perfect crystal, and the semilocal search for the defect's structures."]}}